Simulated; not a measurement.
{"formula": "Sc4AsTe2S", "space_group": "P2/m", "property": "relaxed structure and formation energy", "method": {"name": "r²SCAN", "program": "dft", "known_error": "On compounds other than oxides and halides in our tests, it missed measured formation enthalpies by 0.06 eV per atom and volumes by 1.6% on average. Its competing phases and elements may have used any of our builds. Put on one zero, their energies agreed within 0.13 meV per atom in nine of ten, but about one magnetic run in fifty ended in another state."}, "notes": ["A learned potential took the relaxation's first steps, and DFT finished it. No distortion of lower symmetry was looked for, except any that an order of spins or orbitals brings, so the crystal may be unstable against one.", "The values with spin–orbit coupling rest on a further run, with no atom moved. All the others leave it out.", "The hull is built from a list of measured and predicted phases of these elements, in the same method. Most of those were relaxed by a learned potential and then loosely by DFT, which in a few left the potential's cell as it was.", "In our tests the cohesive energies of 22 transition metals missed by 0.4 eV per atom on average, and a compound carries its elements' errors in proportion.", "The states at the Fermi level are averaged over about 0.1 eV.", "A label such as Sc1 counts that element's sites, in the structure's order.", "The formation energy is relative to hcp Sc (ferromagnetic in r²SCAN, unlike the real metal; the moments lower that metal by about 40 meV per Sc atom), black As (not its usual form), trigonal Te and orthorhombic S₈.", "Our list of phases has no other structure of this formula, so none was compared."], "values": {"formation_energy_eV_per_atom": -1.602, "energy_above_hull_meV_per_atom": 50, "cohesive_energy_eV_per_atom": 4.91, "band_gap_eV": 0.0, "states_at_fermi_level_per_eV_per_atom": 0.47, "unenhanced_sommerfeld_coefficient_mJ_per_K2_per_mol_of_atoms": 1.11, "density_g_per_cm3": 5.08, "volume_Å3_per_atom": 22.13, "magnetic_order": "none", "formation_energy_with_spin_orbit_eV_per_atom": -1.598, "band_gap_with_spin_orbit_eV": 0.0, "states_at_fermi_level_with_spin_orbit_per_eV_per_atom": 0.47, "dimensions_of_bonding": 3, "is_polar": false, "nearest_neighbours_Å": {"Sc–S": 2.63, "Sc–As": 2.67, "Sc–Te": 2.97}, "neighbours": {"Sc1": "2 S at 2.63 Å, 1 As at 2.67 Å, 3 Te (1 at 2.97 and 2 at 3.01 Å) and 3 Sc (1 at 3.48 and 2 at 3.56 Å) [ScS₂AsTe₃ octahedron, angles 82 to 97°]", "Sc2": "1 S at 2.63 Å, 2 As at 2.67 Å, 3 Te (2 at 2.97 and 1 at 3.00 Å) and 3 Sc (2 at 3.56 and 1 at 3.61 Å) [ScSAs₂Te₃ octahedron, angles 82 to 96°]", "As": "6 Sc at 2.67 Å", "Te1": "6 Sc (2 at 3.00 and 4 at 3.01 Å)", "Te2": "6 Sc at 2.97 Å", "S": "6 Sc at 2.63 Å"}, "lowest_mixture_of_other_formulas": [{"formula": "Sc2AsTe", "space_group": "P6_3/mmc", "share_of_atoms": 0.5, "formation_energy_eV_per_atom": -1.547, "structure_is_by_analogy": true}, {"formula": "Sc2TeS", "space_group": "P6_3/mmc", "share_of_atoms": 0.5, "formation_energy_eV_per_atom": -1.759, "structure_is_by_analogy": true}], "energy_above_that_mixture_meV_per_atom": 50}, "structure": {"cell": {"a": 6.792, "b": 3.931, "c": 7.01, "beta": 108.93}, "sites": [["Sc", "2m", 0.2705, 0, 0.7956], ["Sc", "2n", 0.241, 0.5, 0.2087], ["As", "1a", 0, 0, 0], ["Te", "1f", 0, 0.5, 0.5], ["Te", "1g", 0.5, 0, 0.5], ["S", "1e", 0.5, 0.5, 0]], "relaxed_in": "r²SCAN", "before_relaxation": {"source": "a calculated one from the Alexandria database", "space_group": "P2/m", "cell": {"a": 6.796, "b": 3.933, "c": 7.033, "beta": 108.89}, "sites": [["Sc", "2m", 0.2719, 0, 0.7964], ["Sc", "2n", 0.242, 0.5, 0.2085], ["As", "1a", 0, 0, 0], ["Te", "1f", 0, 0.5, 0.5], ["Te", "1g", 0.5, 0, 0.5], ["S", "1e", 0.5, 0.5, 0]]}}, "notes_on_the_results": {"notes": ["Through its 1 As, 3 Te and 2 S, Sc1 shares edges with 12 Sc, and corners with 6 Sc (Sc–S/As/Te–Sc 180°). Through its 2 As, 3 Te and 1 S, Sc2 shares edges with 12 Sc, and corners with 6 Sc (Sc–S/As/Te–Sc 180°).", "No lower state came from starting with parallel spins."]}, "run_times": {"relaxation_and_ground_state": ["The learned potential PET-MAD, first guess at the structure, which DFT may not use (8 atoms): 10 s on 4 vCPUs (Intel Xeon).", "r²SCAN single point, 4 runs (8 atoms): from 16 s (200 k-points, light settings) to 44 s (200 k-points, spin-polarised, light settings) on 4 vCPUs (Intel Xeon), summing to 2.1 min.", "r²SCAN single point (8 atoms, 490 k-points): 6 s on 16 vCPUs (AMD EPYC).", "r²SCAN relaxation (8 atoms, 240 k-points, 5 steps): 28 s on 16 vCPUs (AMD EPYC).", "r²SCAN single point with band energies (8 atoms, 250 k-points, bands at 354 k-points): 8 s on 16 vCPUs (AMD EPYC).", "r²SCAN single point with density of states (8 atoms, 96 k-points, 768-point k-mesh for the density of states): 5 s on 16 vCPUs (AMD EPYC).", "r²SCAN+SOC single point with density of states (8 atoms, 96 k-points, 768-point k-mesh for the density of states): 51 s on 16 vCPUs (Intel Xeon).", "Together these used 35 vCPU-minutes."]}}